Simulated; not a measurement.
{"formula": "Mg3Ag3AuZn2", "space_group": "P-62m", "property": "orbital make-up of the electronic states", "method": {"name": "r²SCAN, with Löwdin's projections of the states", "program": "our DFT code", "known_error": "In our tests on 61 crystals, our DFT code and VASP agreed within 0.05 eV on a centre and 1 point on a share nine times in ten, but another choice of orbitals often changes a share by 10 to 60% of itself, and typically moves a centre by 0.1 eV, or by 0.3 for an early metal's d and 0.7 for a metal's p."}, "notes": ["Our DFT code projects the states on free atoms' orbitals, made orthogonal by Löwdin's method, and our own script averages over energy, so counts and shares are approximate.", "A shell's centre is the mean energy of the middle 80% of its filled states, over all its element's atoms, and its marks are the means around their 10% and 90% points. Its count includes its share of the bonds, so a formally empty shell has one too.", "In our tests against measurement (in arXiv:1505.05245 and arXiv:2007.11150), r²SCAN put the d states of Zn and Cd 1.6 to 3.2 eV too high.", "Energies are from the Fermi level, and states are counted down to −12 eV, or −17 for Zn 3d. A shell may have gaps between its marks, so its centre is a mean and needn't be a level. Weight in a distant band can pull a mark far out, and the centre too.", "Densities of states are of both spins, and are converged to about 5%, except beside narrow peaks and in dips. Those at the Fermi level are averaged over about 0.1 eV, so beside a steep edge they take in its tail.", "These states are calculated without spin–orbit coupling, which would split Au 5d."], "caution": "Some of these results are doubtful; see the notes after them.", "structure": {"cell": {"a": 7.786, "c": 2.938}, "sites": [["Mg", "3f", 0.293, 0, 0], ["Ag", "3g", 0.6185, 0, 0.5], ["Au", "1b", 0, 0, 0.5], ["Zn", "2c", "1/3", "2/3", 0]], "relaxed_in": "r²SCAN", "starting_structure": "a calculated one from the Alexandria database"}, "values": {"filled_shells": {"Ag 4d": {"electrons_per_atom": 9.9, "centre_eV": -5.27, "lower_mark_eV": -6.3, "upper_mark_eV": -4.3}, "Au 5d": {"electrons_per_atom": 9.8, "centre_eV": -5.35, "lower_mark_eV": -6.4, "upper_mark_eV": -4.1}, "Zn 3d": {"electrons_per_atom": 10.0, "centre_eV": -7.74, "lower_mark_eV": -7.9, "upper_mark_eV": -7.3}}, "states_at_the_fermi_level_per_eV_per_atom": 0.25, "mean_states_per_eV_per_atom_in_ranges_from_the_fermi_level": {"−1.5 to 0 eV": 0.28, "−0.3 to 0 eV": 0.24, "0 to 0.3 eV": 0.27, "0 to 1.5 eV": 0.26}, "shares_at_the_fermi_level_percent": {"Ag 4d": 4, "Au 5d": 1, "the rest": 94}, "states_at_the_fermi_level_per_eV_per_atom_of_its_element": {"Ag 4d": 0.032, "Au 5d": 0.031, "Zn 3d": 0.003}}, "ground_state": {"method": "r²SCAN", "program": "our DFT code", "energy_above_hull_meV_per_atom": 66, "magnetic_order": "none"}, "notes_on_the_results": {"notes": ["Within 1.5 eV of the Fermi level the density of states, per eV and atom and averaged over about 0.1 eV, is highest (0.36) at −0.95 eV. Within 1.5 eV of the Fermi level it is lowest (0.18) at +1.15 eV.", "The rest of the states lies in shells that aren't named, such as most elements' outer s, or in no orbital, as between the atoms. At the Fermi level it is so large that the named shells are a poor description. Most metals' empty p shells aren't projected on, so their neighbours' counts and shares take in part of that weight."]}, "run_times": {"this_property": ["Our DFT code, r²SCAN single point with density of states (9 atoms, 432 k-points, 2,200-point k-mesh for the density of states): 26 s on 16 vCPUs (AMD EPYC)."]}}